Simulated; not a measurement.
{"formula": "Sb3TeSe6", "space_group": "P2_1/m", "property": "relaxed structure and formation energy", "method": {"name": "r²SCAN+rVV10", "program": "dft", "known_error": "On crystals of molecules or chains in our tests, it missed measured formation enthalpies by 0.07 eV per atom and volumes by 3% on average. Its competing phases and elements may have used any of our builds. Put on one zero, their energies agreed within 0.13 meV per atom in nine of ten, but about one magnetic run in fifty ended in another state."}, "notes": ["A learned potential took the relaxation's first steps, and DFT finished it. No distortion of lower symmetry was looked for, except any that an order of spins or orbitals brings, so the crystal may be unstable against one.", "The values with spin–orbit coupling rest on a further run, with no atom moved. All the others leave it out.", "The hull is built from a list of measured and predicted phases of these elements, in the same method. Most of those were relaxed by a learned potential and then loosely by DFT, which in a few left the potential's cell as it was.", "The states at the Fermi level are averaged over about 0.1 eV.", "A label such as Sb1 counts that element's sites, in the structure's order.", "The formation energy is relative to rhombohedral Sb, trigonal Te and trigonal Se.", "Our list of phases has no other structure of this formula, so none was compared."], "values": {"formation_energy_eV_per_atom": -0.141, "energy_above_hull_meV_per_atom": 80, "cohesive_energy_eV_per_atom": 2.85, "band_gap_eV": 0.0, "states_at_fermi_level_per_eV_per_atom": 0.09, "unenhanced_sommerfeld_coefficient_mJ_per_K2_per_mol_of_atoms": 0.2, "density_g_per_cm3": 5.45, "volume_Å3_per_atom": 29.46, "magnetic_order": "none", "formation_energy_with_spin_orbit_eV_per_atom": -0.134, "band_gap_with_spin_orbit_eV": 0.0, "states_at_fermi_level_with_spin_orbit_per_eV_per_atom": 0.11, "dimensions_of_bonding": 1, "is_polar": false, "nearest_neighbours_Å": {"Te–Se": 2.57, "Sb–Se": 2.59}, "neighbours": {"Sb1": "5 Se (1 at 2.59, 2 at 2.72 and 2 at 3.34 Å) [SbSe₃ trigonal pyramid; 2 more Se at 3.54 to 3.59 Å]", "Sb2": "6 Se at 2.62 to 3.21 Å [SbSe₆ octahedron, uneven bonds, angles 86 to 94°]", "Sb3": "6 Se (1 at 2.77, 2 at 2.87 and 3 at 2.94 Å) [SbSe₆ octahedron, angles 85 to 96°]", "Te": "3 Se (1 at 2.57 and 2 at 2.62 Å) [distorted TeSe₃ trigonal pyramid]", "Se1": "2 Te at 2.62 Å (109° apart) and 2 Sb at 3.34 Å", "Se2": "3 Sb (1 at 2.59 and 2 at 2.94 Å)", "Se3 and Se6": "3 Sb at 2.62 to 2.94 Å", "Se4": "4 Sb (1 at 2.77, 2 at 2.87 and 1 at 3.21 Å)", "Se5": "1 Te at 2.57 Å and 2 Sb at 2.92 Å"}, "shortest_distances_of_other_pairs_Å": {"Sb–Sb": 3.88}, "lowest_mixture_of_other_formulas": [{"formula": "SbSe2", "space_group": "C2/m", "share_of_atoms": 0.6, "formation_energy_eV_per_atom": -0.242, "structure_is_by_analogy": true}, {"formula": "Sb2Se3", "space_group": "Pnma", "share_of_atoms": 0.25, "formation_energy_eV_per_atom": -0.289, "structure_is_from": "the Materials Project"}, {"formula": "Te2Se", "space_group": "C2", "share_of_atoms": 0.15, "formation_energy_eV_per_atom": -0.019, "structure_is_from": "our own calculations"}], "energy_above_that_mixture_meV_per_atom": 80}, "structure": {"cell": {"a": 11.933, "b": 4.264, "c": 12.201, "beta": 108.36}, "sites": [["Sb", "2e", 0.0663, 0.25, 0.3446], ["Sb", "2e", 0.4232, 0.25, 0.8642], ["Sb", "2e", 0.6445, 0.25, 0.5611], ["Te", "2e", 0.8483, 0.25, 0.0389], ["Se", "2e", 0.0276, 0.25, 0.8758], ["Se", "2e", 0.2492, 0.25, 0.2729], ["Se", "2e", 0.403, 0.25, 0.0721], ["Se", "2e", 0.4296, 0.25, 0.6033], ["Se", "2e", 0.753, 0.25, 0.2009], ["Se", "2e", 0.8698, 0.25, 0.51]], "relaxed_in": "r²SCAN+rVV10", "before_relaxation": {"source": "a calculated one from the Alexandria database", "space_group": "P2_1/m", "cell": {"a": 11.96, "b": 4.29, "c": 12.612, "beta": 106.71}, "sites": [["Sb", "2e", 0.0673, 0.25, 0.3455], ["Sb", "2e", 0.4307, 0.25, 0.8653], ["Sb", "2e", 0.6432, 0.25, 0.5564], ["Te", "2e", 0.8504, 0.25, 0.0498], ["Se", "2e", 0.0215, 0.25, 0.8708], ["Se", "2e", 0.2581, 0.25, 0.2833], ["Se", "2e", 0.3967, 0.25, 0.0644], ["Se", "2e", 0.4281, 0.25, 0.6035], ["Se", "2e", 0.7461, 0.25, 0.204], ["Se", "2e", 0.8742, 0.25, 0.5135]]}}, "notes_on_the_results": {"notes": ["Through its 5 Se, Sb1 shares edges with 4 Sb and 1 Te, and corners with 2 Te. Through its 6 Se, Sb2 shares edges with 4 Sb, and corners with 3 Sb (Sb–Se–Sb 120 to 127°) and 2 Te. Through its 6 Se, Sb3 shares edges with 6 Sb, and corners with 3 Sb (Sb–Se–Sb 120 to 127°). Through its 3 Se, Te shares an edge with 1 Sb, and corners with 4 Sb and 2 Te (Te–Se–Te 109°).", "The strongest bonds, judged by their lengths, form chains, and the shortest contact between those is Sb–Se at 3.21 Å.", "No moments survive from a start with parallel spins.", "Its electrons could fill whole bands, but these overlap the next by at least 1.84 eV."]}, "run_times": {"relaxation_and_ground_state": ["The learned potential PET-MAD, first guess at the structure, which DFT may not use (20 atoms): 10 s on 4 vCPUs (Intel Xeon).", "r²SCAN+rVV10 single point, 3 runs (20 atoms): from 12 s (56 k-points, light settings) to 26 s (56 k-points, spin-polarised, light settings) on 16 vCPUs (AMD EPYC), summing to 57 s.", "r²SCAN+rVV10 relaxation, 2 runs (20 atoms): 63 s (144 k-points, 7 steps) and 71 s (60 k-points, 12 steps) on 16 vCPUs (AMD EPYC).", "r²SCAN+rVV10 single point with band energies (20 atoms, 84 k-points, bands at 148 k-points): 51 s on 16 vCPUs (AMD EPYC).", "r²SCAN+rVV10 single point with density of states (20 atoms, 36 k-points, 288-point k-mesh for the density of states): 28 s on 16 vCPUs (AMD EPYC).", "r²SCAN+rVV10+SOC single point with density of states (20 atoms, 36 k-points, 288-point k-mesh for the density of states): 2.0 min on 16 vCPUs (AMD EPYC).", "Together these used 1.7 vCPU-hours."]}}